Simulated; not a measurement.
{"formula": "K3NaTh2Se6", "space_group": "C2/m", "property": "relaxed structure and formation energy", "method": {"name": "r²SCAN+rVV10", "program": "our DFT code"}, "notes": ["A learned potential took the relaxation's first steps, and DFT finished it. No distortion of lower symmetry was looked for, except any that an order of spins or orbitals brings, so the crystal may be unstable against one.", "The values with spin–orbit coupling rest on a further run, with no atom moved. All the others leave it out. In our tests on ThN and ThTe, the coupling raised the formation energy by 0.01 eV per atom in our DFT code, but by 0.06 and 0.03 in VASP.", "The hull is built from a list of measured and predicted phases of these elements, in the same method. Most of those were relaxed by a learned potential and then loosely by DFT, which in a few left the potential's cell as it was.", "In our tests the cohesive energies of Th to Cm missed by up to 1 eV per atom.", "A label such as K1 counts that element's sites, in the structure's order.", "The formation energy is relative to bcc K, bcc Na, fcc Th and trigonal Se.", "Our list of phases has no other structure of this formula, so none was compared.", "Thorium has no stable isotope, so this crystal is radioactive.", "The gap in r²SCAN+rVV10 is typically 20 to 30% too narrow, by our tests."], "structure": {"cell": {"a": 19.61, "b": 4.345, "c": 9.033, "beta": 106.92}, "sites": [["K", "2a", 0, 0, 0], ["K", "4i", 0.3425, 0, 0.6718], ["Na", "2c", 0, 0, 0.5], ["Th", "4i", 0.3399, 0, 0.1806], ["Se", "4i", 0.169, 0, 0.6121], ["Se", "4i", 0.1772, 0, 0.0558], ["Se", "4i", 0.4861, 0, 0.2563]], "relaxed_in": "r²SCAN+rVV10", "before_relaxation": {"source": "a calculated one from the Alexandria database", "space_group": "C2/m", "cell": {"a": 19.877, "b": 4.373, "c": 9.217, "beta": 106.92}, "sites": [["K", "2a", 0, 0, 0], ["K", "4i", 0.3428, 0, 0.669], ["Na", "2c", 0, 0, 0.5], ["Th", "4i", 0.3392, 0, 0.178], ["Se", "4i", 0.1698, 0, 0.6184], ["Se", "4i", 0.1781, 0, 0.0538], ["Se", "4i", 0.4844, 0, 0.2545]]}}, "values": {"formation_energy_eV_per_atom": -1.794, "energy_above_hull_meV_per_atom": 35, "cohesive_energy_eV_per_atom": 4.53, "band_gap_eV": 2.1, "gap_is_direct": false, "least_direct_gap_eV": 2.18, "density_g_per_cm3": 4.86, "volume_Å3_per_atom": 30.68, "magnetic_order": "none", "formation_energy_with_spin_orbit_eV_per_atom": -1.793, "band_gap_with_spin_orbit_eV": 2.07, "least_direct_gap_with_spin_orbit_eV": 2.07, "dimensions_of_bonding": 3, "is_polar": false, "nearest_neighbours_Å": {"Th–Se": 2.75, "Na–Se": 3.05, "K–Se": 3.23}, "neighbours": {"K1": "6 Se (4 at 3.24 and 2 at 3.36 Å) [KSe₆ octahedron, angles 79 to 101°]", "K2": "6 Se at 3.23 to 3.39 Å [KSe₆ octahedron, angles 78 to 101°]", "Na": "6 Se (4 at 3.05 and 2 at 3.17 Å) [NaSe₆ octahedron, angles 84 to 96°]", "Th": "6 Se at 2.75 to 3.06 Å [ThSe₆ octahedron, uneven bonds, angles 81 to 97°]", "Se1": "2 Th at 2.91 Å, 1 Na at 3.17 Å and 3 K (1 at 3.29 and 2 at 3.32 Å)", "Se2": "3 Th (2 at 3.00 and 1 at 3.06 Å) and 3 K (1 at 3.36 and 2 at 3.39 Å)", "Se3": "1 Th at 2.75 Å, 2 Na at 3.05 Å and 3 K (1 at 3.23 and 2 at 3.24 Å)"}, "lowest_mixture_of_other_formulas": [{"formula": "K2ThSe3", "space_group": "C2/m", "share_of_atoms": 0.75, "formation_energy_eV_per_atom": -1.852, "structure_is_from": "Alexandria"}, {"formula": "Na2ThSe3", "space_group": "C2/m", "share_of_atoms": 0.25, "formation_energy_eV_per_atom": -1.76, "structure_is_from": "Alexandria"}], "energy_above_that_mixture_meV_per_atom": 35}, "notes_on_the_results": {"notes": ["Through its 6 Se, Na shares edges with 2 Na and 4 Th. Through its 6 Se, Th shares edges with 2 Na and 4 Th. That count leaves out K.", "No moments survive from a start with parallel spins.", "The band gap is indirect, from the zone-boundary point k = (0, 0, 0.5) to the zone-boundary point k = (1, 0, 0). The least direct gap lies at the zone-boundary point k = (1, 0, 0). Here k is in the reciprocal axes of the conventional cell."], "on_the_method": {"known_error": "On compounds with a large volume per atom in our tests, it missed measured formation enthalpies by 0.06 eV per atom and volumes by 1.7% on average. Its competing phases and elements may have used any of our builds. Put on one zero, their energies agreed within 0.13 meV per atom in nine of ten, but about one magnetic run in fifty ended in another state."}}, "run_times": {"relaxation_and_ground_state": ["The learned potential PET-MAD, first guess at the structure, which DFT may not use (12 atoms): 10 s on 4 vCPUs (Intel Xeon).", "Our DFT code, r²SCAN+rVV10 single point, 2 runs (12 atoms): 20 s (25 k-points) and 27 s (24 k-points, spin-polarised) on 4 vCPUs (Intel Xeon).", "Our DFT code, r²SCAN+rVV10 single point (12 atoms, 108 k-points): 10 s on 16 vCPUs (Intel Xeon).", "Our DFT code, r²SCAN+rVV10 relaxation (12 atoms, 24 k-points, 6 steps): 5 s on 16 vCPUs (AMD EPYC).", "Our DFT code, r²SCAN+rVV10 single point with band energies (12 atoms, 24 k-points, bands at 66 k-points): 9 s on 16 vCPUs (Intel Xeon).", "Our DFT code, r²SCAN+rVV10 single point with band energies (12 atoms, 24 k-points, bands at 11 k-points): 23 s on 4 vCPUs (Intel Xeon).", "Our DFT code, r²SCAN+rVV10+SOC single point with band energies (12 atoms, 25 k-points, bands at 8 k-points): 10 s on 16 vCPUs (AMD EPYC).", "Together these used 14 vCPU-minutes."]}}